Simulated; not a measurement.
{"formula": "Y4SnPS2", "space_group": "P2/m", "property": "electric field gradients and quadrupole couplings", "method": {"name": "r²SCAN", "program": "dft", "known_error": "In our tests on 74 crystals, 83 quadrupole couplings of various elements lay typically 10% from the measured ones, and within 25% four times in five, though small ones can be far off."}, "notes": ["The gradients are for atoms at rest. Vzz is the tensor's principal value of largest size. A coupling is the size of eQVzz/h, for the isotope's tabulated quadrupole moment Q (Stone, IAEA, INDC(NDS)-0833, 2021). A site's number counts its element's sites in the structure's order.", "Spin–orbit coupling is left out, which can move the gradients at and beside Sn. In our tests it moved some heavy elements' by next to nothing, and Bi's in Bi₂Se₃ by over half."], "caution": "Some of these results are doubtful; see the notes after them.", "structure": {"cell": {"a": 7.041, "b": 4.072, "c": 7.097, "beta": 109.6}, "sites": [["Y", "2m", 0.2477, 0, 0.7396], ["Y", "2n", 0.2572, 0.5, 0.2634], ["Sn", "1a", 0, 0, 0], ["P", "1f", 0, 0.5, 0.5], ["S", "1e", 0.5, 0.5, 0], ["S", "1g", 0.5, 0, 0.5]], "relaxed_in": "r²SCAN", "starting_structure": "a calculated one from the Alexandria database"}, "values": {"sites": {"Y1": {"Vzz_1e21_V_per_m2": -1.99, "asymmetry": 0.41}, "Y2": {"Vzz_1e21_V_per_m2": 2.43, "asymmetry": 0.4}, "Sn": {"Vzz_1e21_V_per_m2": 3.13, "asymmetry": 0.14}, "P": {"Vzz_1e21_V_per_m2": 1.12, "asymmetry": 0.4}, "S1": {"Vzz_1e21_V_per_m2": -2.12, "asymmetry": 0.66, "Vzz_axis": "at 61° to its shortest bond (to Y)", "isotope": "33S", "quadrupole_coupling_size_MHz": 3.56, "highest_NQR_line_MHz": 1.9}, "S2": {"Vzz_1e21_V_per_m2": -1.87, "asymmetry": 0.3, "Vzz_axis": "at 47° to its shortest bond (to Y)", "isotope": "33S", "quadrupole_coupling_size_MHz": 3.13, "highest_NQR_line_MHz": 1.59}}}, "ground_state": {"method": "r²SCAN", "program": "dft", "energy_above_hull_meV_per_atom": 76, "magnetic_order": "none"}, "notes_on_the_results": {"notes": ["By Löwdin's projections, S1's p orbital along the axis of Vzz holds 1.62 electrons, and the two across it 1.60 each on average; S2's p orbital along the axis of Vzz holds 1.60 electrons, and the two across it 1.58 each on average. These counts move charge from anions to cations, so they compare only between sites with like neighbours, and to about 0.03 electron. In our tests an imbalance of under 0.2 electron followed the gradient poorly.", "At Y1, Y2, Sn and P, a coarser mesh of k-points may change the gradient by up to a quarter, or by 0.04 × 10²¹ V/m² where it is small."]}, "run_times": {"this_property": ["r²SCAN single point with electric field gradients, 2 runs (8 atoms): 11 s (960 k-points) and 22 s (1,920 k-points) on 16 vCPUs (AMD EPYC).", "r²SCAN single point (8 atoms, 432 k-points): 11 s on 16 vCPUs (AMD EPYC).", "Together these used 12 vCPU-minutes."]}}